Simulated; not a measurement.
{"formula": "Cd2Zn2SF6", "space_group": "Fd-3m", "property": "band gap", "method": {"name": "HSE06, without phonons or spin–orbit coupling, but for the values that name the coupling", "program": "dft", "known_error": "In our tests on crystals other than halides to which it gave 4 to 6 eV, HSE06 missed 14 measured band gaps by 0.4 eV on average, nearly always too narrow, and 28 edges of absorption by as much, either way."}, "structure": {"origin_choice": 2, "cell": {"a": 10.741}, "sites": [["Cd", "16c", 0, 0, 0], ["Zn", "16d", 0.5, 0.5, 0.5], ["S", "8a", 0.125, 0.125, 0.125], ["F", "48f", 0.4261, 0.125, 0.125]], "relaxed_in": "r²SCAN", "starting_structure": "a calculated one from the Open Quantum Materials Database"}, "values": {"band_gap_eV": 4.96, "gap_type": "direct", "valence_top_at": "Γ", "conduction_bottom_at": "Γ", "least_direct_gap_eV": 4.96, "band_gap_with_spin_orbit_eV": 4.94}, "ground_state": {"method": "r²SCAN", "program": "dft", "energy_above_hull_meV_per_atom": 47, "band_gap_eV": 3.65, "magnetic_order": "none"}, "notes_on_the_results": {"notes": ["The gap with spin–orbit coupling is HSE06's, less the 0.02 eV that the coupling takes from the gap in r²SCAN on this structure."]}, "run_times": {"this_property": ["HSE06 single point with band energies (22 atoms, 16 k-points, bands at 2 k-points): 31 s on 16 vCPUs (Intel Xeon).", "r²SCAN+SOC single point with band energies (22 atoms, 3×3×3 k-mesh, with a search for the band edges over many further k-points): 19 s on 16 vCPUs (Intel Xeon).", "Together these used 13 vCPU-minutes.", "Of these, the runs added for a study of the band edges with spin–orbit coupling (methods run: r²SCAN+SOC) used 5.1 vCPU-minutes.", "A calculation may also rest on runs that weren't added for it."]}}